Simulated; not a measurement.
{"formula": "CaMg5S6", "space_group": "C2/m", "property": "orbital make-up of the electronic states", "method": {"name": "r²SCAN, with Löwdin's projections of the states", "program": "our DFT code", "known_error": "In our tests on 61 crystals, our DFT code and VASP agreed within 0.05 eV on a centre and 1 point on a share nine times in ten, but another choice of orbitals often changes a share by 10 to 60% of itself, and typically moves a centre by 0.1 eV, or by 0.3 for an early metal's d and 0.7 for a metal's p."}, "notes": ["Our DFT code projects the states on free atoms' orbitals, made orthogonal by Löwdin's method, and our own script averages over energy, so counts and shares are approximate.", "A shell's centre is the mean energy of the middle 80% of its filled states, over all its element's atoms, and its marks are the means around their 10% and 90% points. Its count includes its share of the bonds, so a formally empty shell has one too.", "Energies are from the valence-band top, and states are counted down to −17 eV. A shell may have gaps between its marks, so its centre is a mean and needn't be a level. Weight in a distant band can pull a mark far out, and the centre too.", "The shares of the highest filled and the lowest empty state are means over any states that are degenerate with them. Those within 0.3 eV can differ, since a flatter band nearby can outweigh that state.", "The empty d shell of Ca is projected on for the shares, and not for the counts.", "The d shell of Ca is wide enough to take in part of the neighbours' states, so its weight in the filled states can be too high.", "The remaining notes are on the crystal's structure and ground state.", "The gap in r²SCAN is typically 20 to 30% too narrow, by our tests."], "caution": "Some of these results are doubtful; see the notes after them.", "structure": {"cell": {"a": 6.482, "b": 11.235, "c": 6.477, "beta": 109.46}, "sites": [["Ca", "2a", 0, 0, 0], ["Mg", "2d", 0, 0.5, 0.5], ["Mg", "4g", 0, 0.3324, 0], ["Mg", "4h", 0, 0.1666, 0.5], ["S", "4i", 0.2592, 0, 0.7395], ["S", "8j", 0.2408, 0.3267, 0.7446]], "relaxed_in": "r²SCAN", "starting_structure": "a calculated one from the Alexandria database"}, "values": {"filled_shells": {"S 3p": {"electrons_per_atom": 5.5, "centre_eV": -1.93, "lower_mark_eV": -3.8, "upper_mark_eV": -0.6}}, "shares_within_0.3_eV_of_the_valence_band_top_percent": {"S 3p": 97, "Ca 3d": 1, "the rest": 2}, "shares_within_0.3_eV_of_the_conduction_band_bottom_percent": {"S 3p": 5, "Ca 3d": 4, "the rest": 91}, "shares_of_the_highest_filled_state_percent": {"S 3p": 99, "the rest": 1}, "shares_of_the_lowest_empty_state_percent": {"S 3p": 3, "the rest": 97}}, "ground_state": {"method": "r²SCAN", "program": "our DFT code", "energy_above_hull_meV_per_atom": 22, "magnetic_order": "none"}, "notes_on_the_results": {"notes": ["The rest of the states lies in shells that aren't named, such as most elements' outer s, or in no orbital, as between the atoms. At the conduction-band bottom it is so large that the named shells are a poor description. Most metals' empty p shells aren't projected on, so their neighbours' counts and shares take in part of that weight."]}, "run_times": {"this_property": ["Our DFT code, r²SCAN single point with density of states, 2 runs (12 atoms, 100 k-points, 1,089-point k-mesh for the density of states): 24 to 25 s each on 16 vCPUs (AMD EPYC).", "Of these, the runs added for the analysis of the shells (methods run: r²SCAN) used 6.4 vCPU-minutes.", "Of these, the runs added for the analysis of the band edges (methods run: r²SCAN) used 6.7 vCPU-minutes.", "A calculation may also rest on runs that weren't added for it."]}}